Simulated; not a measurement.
{"material": "amorphous SiO₂/largely crystalline HfO₂ with an oxide layer of Nb, at 3.6×10¹⁴ cations/cm²", "family": "thinner and thicker dipole layers between amorphous silica and largely crystalline hafnia", "design": {"dopant": "Nb", "codopant": null, "share": 50, "cations": 4}, "added_cations_1e14_per_cm2": {"Nb": 3.63}, "method": "Learned potentials made this structure. NEP89 quenched the two films, and PET-MAD relaxed them, and then, with every mass set to 25 u, melted the middle of the stack at 5000 K, held it at 3200 K for 4.5 ps, cooled it to 1400 K in 9 ps and then to 100 K, and relaxed it. r²SCAN at 500 eV (PAW, Γ point, dipole correction) then relaxed it for up to 12 steps, towards 0.12 eV/Å. Atoms tagged 0 stayed where the potentials put them, and those tagged 2 moved as one body. The undoped stacks' and crystalline oxides' values were calculated beforehand in the DFT code, with the same PAW files. A threshold shift is the vacuum step of a blank, which is the same stack with a layer of HfO₂, less this stack's. The blank's layer has as many cations as this one. What HSE06 adds to the blank is taken from a blank with eight. No cell was tested for whether bonds still join the silica to the hafnia.", "check_against_measurements": "At this dose the method failed its check. With La, Al and Y, mean shifts from the blank were 0.165 V off, where predicting no shift gives 0.166, though the three came out in the measured order. From the stack with no layer, which wasn't the check's zero, they were 0.05 V off. The measured values were interpolated or scaled from other doses, and the other elements and quantities are unchecked at this one. No measured shift was compared for Nb.", "limits": "There is no silicon channel, gate metal or fixed charge, and the layer was put at the interface by hand. The potentials have no explicit long-range electrostatics. PET-MAD's energies favour large dipoles more than r²SCAN's do, so it probably exaggerates differences between layers. The slab's free faces can set its gap. The melt's height is fixed by an assumed volume for each oxide, which the added thickness mostly repeats.", "note": "This is one small glass. Its step scatters from glass to glass by 0.6 to 1.2 V, depending on the layer, so only the mean of many is a prediction. A state's shares are as the DFT code divides it among the atoms, and another division would give other shares.", "zero_of_the_shifts": "The blank only adds HfO₂ to HfO₂, which should shift nothing, yet its vacuum step lies 0.21 ± 0.05 V from that of the stack with no layer, for an unknown cause. So the zero of these shifts is unsure by about that much, and those from the blank were mostly more negative than the measured ones.", "threshold_shift_of_all_cells_V": {"mean": -0.245, "standard_error": 0.067, "cells": 128, "mean_from_the_stack_with_no_layer": -0.032}, "r2SCAN": {"vacuum_step_hafnia_less_silica_eV": -1.319, "slab_gap_eV": 3.486, "highest_filled_state_shares": {"Si": 0.0, "O": 0.94, "Hf": 0.05, "Nb": 0.0}, "lowest_empty_state_shares": {"Si": 0.01, "O": 0.33, "Hf": 0.05, "Nb": 0.61}, "threshold_shift_V": -0.082, "largest_force_left_eV_per_angstrom": 0.101, "dopants": {"Nb": {"effective_coordination_number": 4.49, "oxygen_bond_angstrom": 1.905, "share_of_its_oxygens_on_Si": 0.29, "share_of_its_oxygens_on_Hf": 0.59}}, "Si_O_Si_bridges": 41, "oxygens_on_one_Si": 14, "O_O_bonds": 0}, "structure_from_the_learned_potentials": {"cell_angstrom": [10.5, 10.5, 28.0], "elements": "Si O O Si Si Si Si O O Si Si O Si O O O O O O Si O O Si O O O O Si O Si O Si O O O O O O Si O O O Si O Si O Si Si O Si O Si Si O O Si O O O O O O O Si O Si O O O O O O O O O Hf Hf Hf O O O Hf O Hf O Hf O Hf Hf Hf O O O Hf O O Hf Hf O O Hf Hf O O O Hf O O Hf O O Hf O O O O O Hf Hf O O Hf O O Hf O O Hf Hf O O O O O O O O O O O Hf O O O O O Nb O O O O O Nb O Nb Nb O O", "tags": "00011000001101010111011001100101111101110100111110001101111001001010101012121222221222212211211211212121112211121121212211221222211121121121112211111111111111", "positions_angstrom": [[0.76, 0.581, 5.806], [4.452, 4.374, 7.972], [8.65, 3.185, 6.695], [4.729, 1.98, 13.329], [8.937, 5.737, 9.659], [4.683, 7.5, 6.506], [5.706, 1.906, 5.899], [0.191, 9.733, 6.513], [2.17, 0.05, 5.154], [8.631, 1.666, 6.106], [6.227, 6.988, 12.515], [4.364, 7.578, 10.253], [9.533, 9.768, 7.655], [2.898, 1.366, 17.486], [4.379, 6.017, 5.893], [7.574, 6.422, 13.269], [1.183, 1.844, 6.731], [9.843, 1.014, 11.568], [5.247, 7.389, 13.751], [5.591, 1.692, 16.228], [5.341, 3.475, 5.634], [5.465, 9.858, 9.216], [4.474, 4.624, 11.917], [3.704, 10.429, 7.409], [3.813, 7.754, 7.861], [1.633, 0.606, 10.988], [10.08, 6.866, 9.713], [9.352, 4.511, 7.299], [2.787, 3.875, 5.995], [5.223, 7.078, 15.333], [4.206, 8.718, 5.515], [2.934, 5.481, 16.22], [10.232, 10.166, 9.1], [10.454, 3.754, 12.467], [7.855, 2.978, 12.483], [4.061, 9.848, 11.389], [7.197, 1.58, 5.356], [6.326, 8.336, 11.548], [3.278, 4.303, 9.1], [5.658, 5.704, 11.692], [8.646, 0.603, 7.349], [3.97, 3.929, 10.511], [1.56, 3.396, 6.943], [2.054, 3.38, 8.488], [3.147, 7.308, 9.247], [6.754, 7.035, 15.999], [0.656, 7.579, 10.707], [3.279, 0.705, 11.052], [1.845, 8.142, 9.709], [7.62, 7.162, 7.654], [9.89, 1.242, 5.113], [4.726, 0.668, 8.439], [5.157, 8.951, 10.567], [5.089, 3.483, 12.91], [8.622, 8.436, 7.651], [0.124, 10.412, 10.645], [7.553, 6.539, 9.163], [3.872, 1.339, 9.669], [3.229, 5.268, 12.63], [9.582, 4.357, 8.895], [0.354, 4.46, 6.664], [0.062, 8.964, 11.348], [4.675, 0.869, 5.179], [4.265, 4.461, 6.348], [7.347, 0.703, 10.501], [3.661, 10.243, 5.784], [2.647, 5.782, 9.237], [8.454, 5.859, 7.07], [1.081, 6.59, 11.854], [5.608, 1.663, 7.516], [5.927, 1.005, 12.944], [6.298, 7.531, 6.767], [10.345, 5.324, 19.264], [6.495, 1.602, 22.885], [5.167, 8.946, 19.029], [5.057, 1.6, 21.359], [0.745, 1.8, 13.065], [10.312, 5.096, 21.355], [6.169, 10.349, 21.072], [8.94, 5.094, 22.823], [3.643, 6.856, 20.88], [10.307, 1.6, 21.356], [5.538, 2.961, 17.249], [5.054, 8.602, 21.365], [3.641, 10.354, 20.877], [7.642, 10.349, 22.457], [8.901, 3.34, 20.872], [8.84, 6.793, 18.711], [7.645, 6.848, 22.457], [7.646, 3.345, 22.455], [9.402, 6.26, 16.917], [5.328, 0.298, 17.068], [3.684, 8.606, 22.837], [8.683, 6.64, 15.175], [1.485, 0.75, 14.536], [8.895, 6.85, 20.872], [8.727, 0.214, 18.717], [3.813, 10.428, 18.682], [1.243, 8.601, 22.884], [5.04, 4.616, 19.2], [2.392, 6.85, 22.461], [3.709, 3.263, 18.53], [6.178, 3.348, 21.064], [4.69, 1.663, 19.355], [7.131, 9.622, 15.594], [10.481, 3.413, 18.505], [0.929, 3.348, 21.064], [6.501, 5.096, 22.885], [6.158, 8.881, 17.244], [9.143, 0.587, 16.732], [7.553, 5.326, 18.993], [2.394, 3.348, 22.458], [1.843, 3.634, 18.767], [10.452, 8.163, 19.197], [0.921, 6.85, 21.071], [1.774, 3.252, 14.057], [0.919, 10.351, 21.071], [6.813, 3.52, 18.873], [2.39, 10.351, 22.461], [8.936, 8.6, 22.827], [8.5, 5.239, 11.103], [2.074, 2.167, 15.817], [3.685, 1.601, 22.833], [3.65, 3.347, 20.876], [1.398, 5.24, 13.323], [6.17, 6.851, 21.073], [1.248, 5.098, 22.884], [10.306, 8.601, 21.357], [5.061, 5.098, 21.36], [4.572, 8.251, 16.221], [3.038, 3.877, 16.535], [2.539, 6.23, 17.615], [8.892, 10.351, 20.87], [9.567, 8.447, 15.123], [2.436, 9.008, 18.727], [6.496, 8.599, 22.887], [10.227, 1.537, 19.232], [1.855, 5.891, 15.124], [1.243, 1.604, 22.886], [3.374, 1.612, 12.424], [1.79, 7.273, 19.07], [7.381, 1.496, 19.012], [3.689, 5.099, 22.829], [8.935, 1.595, 22.83], [4.446, 5.723, 15.674], [0.257, 2.869, 16.506], [8.756, 4.573, 12.794], [8.303, 10.048, 13.19], [4.443, 1.836, 14.984], [7.947, 8.729, 18.31], [9.945, 5.814, 13.851], [8.506, 3.348, 17.563], [8.783, 2.697, 15.802], [9.54, 1.626, 14.292], [8.763, 10.09, 15.024], [7.718, 1.055, 12.136], [8.345, 4.261, 14.9], [7.066, 1.818, 15.545]]}, "structure_after_r2SCAN": {"cell_angstrom": [10.5, 10.5, 28.0], "elements": "Si O O Si Si Si Si O O Si Si O Si O O O O O O Si O O Si O O O O Si O Si O Si O O O O O O Si O O O Si O Si O Si Si O Si O Si Si O O Si O O O O O O O Si O Si O O O O O O O O O Hf Hf Hf O O O Hf O Hf O Hf O Hf Hf Hf O O O Hf O O Hf Hf O O Hf Hf O O O Hf O O Hf O O Hf O O O O O Hf Hf O O Hf O O Hf O O Hf Hf O O O O O O O O O O O Hf O O O O O Nb O O O O O Nb O Nb Nb O O", "tags": "00011000001101010111011001100101111101110100111110001101111001001010101012121222221222212211211211212121112211121121212211221222211121121121112211111111111111", "positions_angstrom": [[0.76, 0.581, 5.806], [4.452, 4.374, 7.972], [8.65, 3.185, 6.695], [4.675, 2.021, 13.302], [8.952, 5.763, 9.623], [4.683, 7.5, 6.506], [5.706, 1.906, 5.899], [0.191, 9.733, 6.513], [2.17, 0.05, 5.154], [8.631, 1.666, 6.106], [6.21, 7.006, 12.485], [4.347, 7.584, 10.256], [9.533, 9.768, 7.655], [2.777, 1.412, 17.434], [4.379, 6.017, 5.893], [7.563, 6.472, 13.24], [1.183, 1.844, 6.731], [9.808, 1.028, 11.532], [5.21, 7.394, 13.705], [5.489, 1.752, 16.186], [5.341, 3.475, 5.634], [5.461, 9.863, 9.211], [4.443, 4.666, 11.901], [3.704, 10.429, 7.409], [3.813, 7.754, 7.861], [1.61, 0.602, 10.966], [10.089, 6.903, 9.6], [9.352, 4.511, 7.299], [2.787, 3.875, 5.995], [5.175, 7.111, 15.292], [4.206, 8.718, 5.515], [2.881, 5.55, 16.191], [10.23, 10.181, 9.082], [10.424, 3.794, 12.421], [7.802, 3.05, 12.396], [4.034, 9.854, 11.374], [7.197, 1.58, 5.356], [6.318, 8.352, 11.523], [3.275, 4.309, 9.094], [5.661, 5.708, 11.673], [8.646, 0.603, 7.349], [3.966, 3.937, 10.504], [1.56, 3.396, 6.943], [2.054, 3.38, 8.488], [3.139, 7.312, 9.243], [6.7, 7.097, 15.96], [0.624, 7.598, 10.651], [3.252, 0.708, 11.037], [1.845, 8.161, 9.696], [7.62, 7.162, 7.654], [9.89, 1.242, 5.113], [4.726, 0.668, 8.439], [5.137, 8.962, 10.559], [5.008, 3.537, 12.931], [8.622, 8.436, 7.651], [0.101, 10.422, 10.628], [7.54, 6.538, 9.155], [3.858, 1.341, 9.658], [3.188, 5.342, 12.566], [9.582, 4.357, 8.895], [0.354, 4.46, 6.664], [0.024, 8.969, 11.315], [4.675, 0.869, 5.179], [4.265, 4.461, 6.348], [7.3, 0.768, 10.462], [3.661, 10.243, 5.784], [2.64, 5.787, 9.223], [8.454, 5.859, 7.07], [1.0, 6.588, 11.794], [5.608, 1.663, 7.516], [5.889, 1.074, 12.897], [6.298, 7.531, 6.767], [10.239, 5.416, 19.218], [6.344, 1.68, 22.829], [5.046, 9.024, 18.964], [4.905, 1.679, 21.303], [0.692, 1.844, 13.016], [10.161, 5.174, 21.299], [6.018, 10.428, 21.016], [8.788, 5.173, 22.767], [3.492, 6.934, 20.824], [10.156, 1.678, 21.3], [5.409, 3.013, 17.206], [4.903, 8.68, 21.309], [3.49, 10.432, 20.82], [7.491, 10.427, 22.401], [8.75, 3.419, 20.816], [8.71, 6.877, 18.65], [7.494, 6.927, 22.401], [7.494, 3.424, 22.399], [9.33, 6.29, 16.889], [5.223, 0.358, 17.012], [3.532, 8.684, 22.781], [8.639, 6.698, 15.144], [1.381, 0.809, 14.506], [8.744, 6.929, 20.816], [8.612, 0.288, 18.661], [3.685, 10.489, 18.63], [1.092, 8.679, 22.828], [4.906, 4.687, 19.144], [2.241, 6.929, 22.405], [3.581, 3.326, 18.485], [6.027, 3.427, 21.008], [4.554, 1.722, 19.304], [7.057, 9.683, 15.538], [10.343, 3.503, 18.449], [0.777, 3.426, 21.008], [6.349, 5.175, 22.829], [6.044, 8.958, 17.179], [9.041, 0.676, 16.674], [7.437, 5.402, 18.962], [2.243, 3.427, 22.402], [1.705, 3.689, 18.692], [10.312, 8.236, 19.148], [0.77, 6.929, 21.015], [1.733, 3.296, 14.008], [0.768, 10.43, 21.014], [6.69, 3.604, 18.819], [2.239, 10.43, 22.405], [8.784, 8.679, 22.771], [8.562, 5.353, 11.102], [1.964, 2.239, 15.78], [3.534, 1.679, 22.777], [3.499, 3.425, 20.82], [1.365, 5.279, 13.286], [6.019, 6.93, 21.017], [1.097, 5.176, 22.828], [10.155, 8.68, 21.301], [4.91, 5.176, 21.304], [4.496, 8.306, 16.131], [2.935, 3.939, 16.492], [2.483, 6.292, 17.586], [8.74, 10.43, 20.814], [9.513, 8.503, 15.118], [2.309, 9.053, 18.716], [6.344, 8.678, 22.831], [10.097, 1.624, 19.177], [1.838, 5.973, 15.066], [1.091, 1.682, 22.83], [3.332, 1.628, 12.397], [1.654, 7.321, 19.023], [7.267, 1.562, 18.955], [3.537, 5.178, 22.773], [8.784, 1.674, 22.774], [4.41, 5.759, 15.675], [0.144, 2.938, 16.457], [8.732, 4.62, 12.772], [8.244, 10.103, 13.149], [4.353, 1.87, 14.941], [7.825, 8.801, 18.255], [9.925, 5.827, 13.87], [8.375, 3.421, 17.504], [8.685, 2.741, 15.756], [9.447, 1.698, 14.224], [8.695, 10.139, 14.974], [7.679, 1.124, 12.088], [8.262, 4.302, 14.84], [6.961, 1.882, 15.509]]}, "run_times": ["melt and quench of 2 cells with the learned potential PET-MAD, 64 runs (158 atoms): 1,985 to 5,702 s each on 4 vCPUs (AMD EPYC, Intel Xeon).", "r²SCAN relaxation, 128 runs (158 atoms): 85 to 743 s each on 16 vCPUs (AMD EPYC, Intel Xeon).", "HSE06 single point, 4 runs (158 atoms): 402 to 542 s each on 16 vCPUs (AMD EPYC)."]}